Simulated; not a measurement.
{"formula": "Na2CdCl4", "space_group": "Pbam", "property": "band gap", "method": {"name": "HSE06, without phonons or spin–orbit coupling, but for the values that name the coupling", "program": "dft", "known_error": "In our tests on ten ionic halides to which it gave 4 to 6 eV, HSE06 was 1.1 to 2.6 eV narrower than the measured band gap."}, "notes": ["HSE06's band edges were sought on its k-mesh, at points where the ground state's bands lie at or near their edges, and where its own levels pointed to a narrower gap. So a place that symmetry doesn't fix is usually taken from those bands, and is only rough.", "Coordinates of k are in the reciprocal axes of the conventional cell."], "caution": "The crystal's structure or ground state is in some doubt; see the notes after the results.", "structure": {"cell": {"a": 7.002, "b": 11.986, "c": 3.928}, "sites": [["Na", "4g", 0.0877, 0.3178, 0], ["Cd", "2b", 0, 0, 0.5], ["Cl", "4g", 0.2478, 0.0434, 0], ["Cl", "4h", 0.1254, 0.7964, 0.5]], "relaxed_in": "r²SCAN", "starting_structure": "a calculated one from the Materials Project"}, "values": {"band_gap_eV": 5.12, "gap_type": "indirect", "valence_top_at": "near k = (0.33, 0, 0)", "conduction_bottom_at": "Γ", "least_direct_gap_eV": 5.15, "least_direct_gap_at": "Γ", "band_gap_with_spin_orbit_eV": 5.11}, "ground_state": {"method": "r²SCAN", "program": "dft", "energy_above_hull_meV_per_atom": 5, "band_gap_eV": 4.39, "magnetic_order": "none"}, "notes_on_the_results": {"notes": ["At their nearest, the two edges' k-points lie 0.30 Å⁻¹ apart.", "The gap with spin–orbit coupling is HSE06's, less the 0.01 eV that the coupling takes from the gap in r²SCAN on this structure.", "The remaining notes are on the crystal's structure and ground state.", "Learned potentials relaxed some other structures of this formula and put them higher, and DFT didn't calculate them, so one may still be lower."]}, "run_times": {"this_property": ["HSE06 single point with band energies (14 atoms, 20 k-points, bands at 8 k-points): 21 s on 16 vCPUs (AMD EPYC).", "r²SCAN+SOC single point with band energies (14 atoms, 30 k-points, with a search for the band edges over many further k-points): 17 s on 16 vCPUs (AMD EPYC).", "Together these used 10 vCPU-minutes.", "Of these, the runs added for a study of the band edges with spin–orbit coupling (methods run: r²SCAN+SOC) used 4.5 vCPU-minutes.", "A calculation may also rest on runs that weren't added for it."]}}